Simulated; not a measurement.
{"formula": "CaCrNpO6", "space_group": "P-31c", "property": "Bader charges", "method": {"name": "r²SCAN+U (U = 1 eV on Cr and 1 eV on Np), with Bader's analysis of the density", "program": "our DFT code", "known_error": "In our tests on over 100 crystals, our DFT code's and VASP's mean charges of an element differed by 0.01 e in the median, and by about 0.3 e at most, in perchlorates, where our DFT code's match a calculation with all the electrons."}, "notes": ["A Bader charge is not an oxidation state: in a salt it's usually smaller, and in an alloy it also counts how the atoms share the space.", "Our own script averages the atoms' charges, and gives any maximum of the density on a bond between two like atoms of a non-metal or metalloid to those atoms.", "The values leave out spin–orbit coupling.", "The remaining notes are on the crystal's structure and ground state.", "The ground state's two gaps alone don't show whether spin–orbit coupling has inverted the bands.", "In our tests on oxides, the gap in r²SCAN with a U missed measured ones by 0.5 eV on average, and was about as often too wide as too narrow.", "With spin–orbit coupling a gap in r²SCAN+U is usually too narrow, unless the bands are inverted, so it needn't be nearer the real one than the gap without.", "r²SCAN+U can choose the wrong magnetic order, or give one to a crystal that really has none."], "caution": "The crystal's structure or ground state is in some doubt; see the notes after the results.", "values": {"mean_charges_e": {"Ca": 1.67, "Cr": 1.88, "Np": 2.91, "O": -1.08}, "mean_basin_volumes_Å3": {"Ca": 12.3, "Cr": 7.7, "Np": 13.3, "O": 14.4}}, "structure": {"cell": {"a": 5.283, "c": 9.926}, "sites": [["Ca", "2b", 0, 0, 0], ["Cr", "2c", "1/3", "2/3", 0.25], ["Np", "2d", "2/3", "1/3", 0.25], ["O", "12i", 0.0052, 0.3636, 0.143]], "relaxed_in": "r²SCAN+U (U = 1 eV on Cr and 1 eV on Np)", "starting_structure": "a calculated one from the Alexandria database"}, "ground_state": {"method": "r²SCAN+U", "program": "our DFT code", "energy_above_hull_meV_per_atom": 148, "magnetic_order": "ferromagnetic", "kind_of_order_is_decided_in_this_method": false}, "notes_on_the_results": {"notes": ["The remaining notes are on the crystal's structure and ground state.", "The magnetic order is undecided, since the lowest states are too close to rank with confidence.", "The gap depends on the order: in r²SCAN+U and on the same k-points, another state, with opposed spins and no net moment, has a gap that is 0.06 eV wider."]}, "run_times": {"this_property": ["Our DFT code, r²SCAN+U single point with Bader charges (18 atoms, 196 k-points, spin-polarised): 32 s on 16 vCPUs (Intel Xeon)."]}}